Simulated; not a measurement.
{"formula": "K2BaNb2O7", "space_group": "I4/mmm", "property": "elastic stiffness", "method": {"name": "r²SCAN, from the stresses under strains of about 1% with the atoms relaxed, at 0 K", "program": "dft", "known_error": "In our tests of r²SCAN on semiconductors and insulators without moments, the bulk modulus was typically 6% from the measured one (167 crystals), and the shear modulus 4%, mostly too high (57)."}, "notes": ["The constants are the independent ones, in Voigt's notation, with x along a and y in the plane of a and b.", "The first three moduli are a polycrystal's, as Hill's means of Reuss's and Voigt's bounds, and they give the sound speeds and the Debye temperature. The hydrostatic bulk modulus is a single crystal's, in the limit of zero pressure. The minimum conductivity is Cahill's estimate of what vibrations alone would carry in the same solid fully disordered, at high temperature, and isn't the crystal's.", "An elastically stable crystal can still have unstable vibrations.", "The remaining notes are on the crystal's structure and ground state.", "The gap in r²SCAN is typically 20 to 30% too narrow, by our tests."], "caution": "Some of these results are doubtful; see the notes after them.", "structure": {"cell": {"a": 4.025, "c": 21.872}, "sites": [["K", "4e", 0, 0, 0.1919], ["Ba", "2a", 0, 0, 0], ["Nb", "4e", 0, 0, 0.4006], ["O", "2b", 0, 0, 0.5], ["O", "4e", 0, 0, 0.3168], ["O", "8g", 0, 0.5, 0.0922]], "relaxed_in": "r²SCAN", "starting_structure": "a calculated one, made by putting other elements into a structure from the Materials Project or the Crystallography Open Database and relaxing it with the learned potential PET-OMat"}, "values": {"bulk_modulus_GPa": 106, "shear_modulus_GPa": 53.3, "young_modulus_GPa": 137, "poisson_ratio": 0.28, "elastically_stable": true, "elastic_constants_GPa": {"C11": 268, "C12": 68.6, "C13": 48.9, "C33": 137, "C44": 27.7, "C66": 82.0}, "density_g_per_cm3": 4.81, "hydrostatic_bulk_modulus_GPa": 99.7, "bulk_modulus_bounds_GPa": [99.7, 112], "shear_modulus_bounds_GPa": [45.2, 61.3], "universal_anisotropy_index": 1.9, "bulk_over_shear_modulus": 1.99, "young_moduli_along_x_y_z_GPa": [240, 240, 123], "linear_compressibilities_along_x_y_z_per_TPa": [2.13, 2.13, 5.76], "longitudinal_sound_speed_km_per_s": 6.06, "transverse_sound_speed_km_per_s": 3.33, "mean_sound_speed_km_per_s": 3.71, "debye_temperature_K": 450, "minimum_lattice_thermal_conductivity_W_per_m_K": 1.2}, "ground_state": {"method": "r²SCAN", "program": "dft", "energy_above_hull_meV_per_atom": 0, "magnetic_order": "none"}, "notes_on_the_results": {"notes": ["The crystal is so anisotropic that its polycrystal's shear modulus, and what follows from that, is only a rough guide."]}, "run_times": {"this_property": ["r²SCAN relaxation in a fixed cell for the elastic constants, 2 runs (12 atoms, 100 k-points): 12 s (9 steps) and 14 s (8 steps) on 16 vCPUs (Intel Xeon).", "r²SCAN relaxation in a fixed cell for the elastic constants, 3 runs (12 atoms, 100 k-points): from 15 s (1 step) to 39 s (6 steps) on 4 vCPUs (Intel Xeon), summing to 76 s.", "Together these used 12 vCPU-minutes."]}}